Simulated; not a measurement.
{"formula": "GdHoCu2O2S2", "space_group": "P4mm", "property": "refractive index and optical absorption", "method": {"name": "r²SCAN by independent particles, moved to HSE06's gap, without excitons, local fields, phonons or spin–orbit coupling", "program": "our DFT code", "known_error": "We have no test on magnets or with 4f electrons held in the core, and in our tests on 54 other crystals with direct gaps over 1.2 eV, it missed the refractive index measured below the gap by 3% on average."}, "notes": ["In a magnet one shift for all transitions is crude, and those within an ion's own shell, which colour many such crystals, are missing. The 4f electrons of Ho are held in the core, so every transition from or to them is missing, and the real crystal can absorb light below these onsets. r²SCAN misplaces the f levels of Gd, so the transitions from or to them are unreliable.", "Spin–orbit coupling, which is left out, may lower the onsets.", "The onsets share the error of HSE06's gap. In our tests on 80 compounds of Cu or Ag, HSE06 missed the measured gap by 0.35 eV on average, and was usually too narrow.", "The remaining notes are on the crystal's structure and ground state.", "Ho is calculated as trivalent, with its 4f electrons held in the core, so their moment and levels are left out. Its PAW file is pslibrary's, regenerated with an added f projector that was set by agreement with VASP.", "The gap in r²SCAN is typically 20 to 30% too narrow, by our tests.", "r²SCAN can choose the wrong magnetic order, or give one to a crystal that really has none."], "values": {"refractive_index_at_long_wavelengths": 2.51, "electronic_permittivity": 6.28, "refractive_index_at_589_nm": 2.65, "refractive_index_at_589_nm_by_polarisation": {"across c": 2.69, "along c": 2.56}, "birefringence_at_long_wavelengths": 0.099, "birefringence_at_589_nm": 0.133, "abbe_number": null, "onset_of_direct_absorption_at_1_per_μm_eV": 2.75, "onset_above_band_gap_eV": 0.05, "onset_of_direct_absorption_at_10_per_μm_eV": 3.43, "direct_absorption_at_589_nm_per_μm": 0, "efficiency_of_an_ideal_solar_cell_0.5_μm_thick_by_direct_absorption_percent": 7.5}, "structure": {"cell": {"a": 3.813, "c": 8.349}, "sites": [["Gd", "1a", 0, 0, 0], ["Ho", "1b", 0.5, 0.5, 0.277], ["Cu", "2c", 0.5, 0, 0.6379], ["O", "2c", 0.5, 0, 0.1442], ["S", "1a", 0, 0, 0.4665], ["S", "1b", 0.5, 0.5, 0.813]], "relaxed_in": "r²SCAN", "starting_structure": "a calculated one from the Open Quantum Materials Database"}, "ground_state": {"method": "r²SCAN", "program": "our DFT code", "energy_above_hull_meV_per_atom": 28, "magnetic_order_without_the_4f_moments_of_Ho": "antiferromagnetic"}, "notes_on_the_results": {"notes": ["Every transition is moved up by 0.77 eV, which makes the least direct gap 2.70 eV, as in HSE06. That is also its band gap.", "The transition across r²SCAN's least direct gap is allowed: its Kane energy 2|p|²/m is 1.75 eV, as a mean over polarisations (2.6 across c and 0.00 along c). That is summed over the 2 transitions within about 0.03 eV of the lowest.", "Some polarisation reaches 1 per μm at 2.73 eV, and at 3.27 eV all of them do, a spread of 0.55 eV. By axis, it is first reached at 2.73 eV across c and 3.27 eV along c.", "Up to 10 eV, the mean ε₂, smoothed by 0.1 eV, has peaks of 6.5 at 5.4 eV, 7.1 at 6.5 eV, 9.1 at 7.4 eV and 7.0 at 9.4 eV.", "The mean index rises by 0.1346 from 656 to 486 nm, for an Abbe number of 12.2, which doesn't count, since the crystal absorbs at or near those wavelengths.", "Sunlight (AM1.5G) offers 4.0 mA/cm² above the band gap of 2.70 eV, of which a film 500 nm thick on a mirror, with no reflection at its front, absorbs 3.4. With only the radiative loss of a perfect absorber with that gap, a film's efficiency would be 7.5%."]}, "run_times": {"this_property": ["Our DFT code, HSE06 single point with band energies (16 atoms, 32 k-points, bands at 1 k-point, spin-polarised): 2.3 min on 16 vCPUs (Intel Xeon).", "Our DFT code, r²SCAN single point with independent-particle optics (16 atoms, 150 k-points, 75-point k-mesh for the optics, 176 bands, k·p interpolation between the k-points, spin-polarised): 6.3 min on 4 vCPUs (Intel Xeon).", "Our DFT code, r²SCAN single point with independent-particle optics (16 atoms, 150 k-points, 1 k-point for the optics, 58 empty bands, spin-polarised): 1.9 min on 4 vCPUs (Intel Xeon).", "Together these used 70 vCPU-minutes."]}}